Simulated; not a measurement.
{"material": "amorphous La₅₃Si₃₀Ta₁₇ oxide", "nominal_atomic_percent": {"La": 18.79, "O": 64.54, "Si": 10.64, "Ta": 6.03}, "how_its_cells_were_made": "The learned potential PET-MAD-S 1.6 cooled 6 melts of about 100 atoms (starting temperature 3800 to 4100 K) at 84 to 91 K/ps, with its pressure corrected to DFT's, to 45% of their starting temperature, and then to 300 K in a few ps. VASP, in r²SCAN+rVV10 without spin, then relaxed each glass's atoms and volume at 0 K. Springs kept the hot anions from pairing. So fast a quench leaves more disorder than a real glass has, and the composition may really crystallise or unmix.", "cells": 6, "density": {"method": "The volume that VASP's r²SCAN+rVV10 gave after the learned potential's quench.", "known_error": "It was 4% from the measured density (root mean square) in 45 oxide glasses and dense films.", "g_per_cm3": 5.66}, "thermal_conductivity": {"method": "Calculated by the harmonic theory of Allen and Feldman, in r²SCAN+rVV10 without spin, by our plane-wave PAW DFT code. That relaxed each cell's atoms again at its volume, to 0.003 eV/Å, and found its force constants by perturbation theory, at 500 eV and Γ. They were interpolated to 4×4×4 wavevectors, with the long-ranged forces of the Born charges. A mode's diffusivity sums its couplings to the others by the heat flux, and we gave that sum's delta function a Gaussian's standard deviation of 0.98 to 1.1 meV, which is four spacings of the lower half of the modes. The modes have Bose–Einstein statistics, and the structure is frozen at every temperature. Anharmonicity, the long free paths of sound waves, any electrons' heat and a film's interfaces are left out.", "known_error": "It usually reads low, and it failed its check on films. For about 55 bulk oxide glasses at room temperature, it gave a median 0.8 of the measured value, and 0.65 to 1.1 for eight in ten. About a quarter of those were measured as diffusivities, which we multiplied by our own heat capacities. For 19 oxide and nitride films the median was 0.8 too, but that range was 0.5 to 1.6, and it predicted the changes between one laboratory's films no better than assuming none. In–Zn and In–Ga–Zn oxides read 0.45 to 0.75, and no oxide of Hf or Zr could be checked. Other temperatures are nearly unchecked, and the cold values can be much lower still, as Si₃N₄'s was at 100 K.", "numerical_tests": "In tests on three to fourteen oxide cells each, other k-points, a higher cutoff or HSE06 moved the value at 300 K by under 2%. Twice the atoms moved Al₂O₃'s by 2%, and SiO₂'s by −1 ± 8%. VASP's force constants, with our own sum, agreed within 3% in two cells.", "at_300_k_w_per_m_k": 0.611, "its_standard_error_over_the_cells": 0.01, "by_cell_at_300_k_w_per_m_k": {"1": 0.602, "2": 0.659, "3": 0.615, "4": 0.622, "5": 0.588, "6": 0.582}, "thermal_diffusivity_at_300_k_mm2_per_s": 0.294, "by_temperature_w_per_m_k": {"100 K": 0.347, "150 K": 0.452, "200 K": 0.525, "250 K": 0.576, "300 K": 0.611, "400 K": 0.657, "500 K": 0.683, "600 K": 0.699}}, "minimum_thermal_conductivity": {"method": "Cahill and Pohl's formula, for comparison, with the speeds of sound from Voigt's averages of VASP's r²SCAN+rVV10 elastic constants. For those a learned potential proposed how the ions follow a strain.", "known_error": "For about 75 oxides and nitrides, the value at 300 K was a median 1.0 times the measured one, and 0.7 to 1.6 for eight in ten. Such cells' Young's moduli average about a fifth under the measured ones, so the speeds are probably a tenth low.", "longitudinal_and_transverse_speeds_km_per_s": [4.66, 2.38], "at_300_k_w_per_m_k": 0.8, "at_high_temperature_w_per_m_k": 0.87}, "thermodynamics": {"method": "Our harmonic sums over the same r²SCAN+rVV10 modes of our DFT code, at constant volume.", "known_error": "They weren't checked against measurements. They leave out anharmonicity, expansion, the glass transition and the configurational entropy.", "heat_capacity_j_per_g_k": {"100 K": 0.171, "150 K": 0.243, "200 K": 0.296, "250 K": 0.337, "300 K": 0.367, "400 K": 0.409, "500 K": 0.435, "600 K": 0.451}, "vibrational_entropy_at_300_k_j_per_k_and_mole_of_atoms": 21.2, "zero_point_energy_mev_per_atom": 71.5}, "vibrations": {"method": "Our sums over the same harmonic r²SCAN+rVV10 modes and Allen–Feldman diffusivities of our DFT code, with the cells pooled. A participation ratio is 1 where all atoms share a mode's energy equally.", "known_error": "They weren't checked against measurements. In four cells of various glasses, VASP's wavenumbers agreed within about 5 cm⁻¹ (root mean square). So small a cell describes the lowest band poorly, and overstates a localised mode's participation ratio.", "columns": ["per cent of the modes", "their mean diffusivity in mm²/s", "per cent of the conductivity at 300 K", "their mean participation ratio at Γ", "per cent of the infrared intensity at Γ, by the Born charges of every cell"], "by_wavenumber_per_cm": {"0 to 100": [12.1, 0.497, 27.5, 0.23, 1.5], "100 to 200": [20.4, 0.317, 28.5, 0.34, 10.1], "200 to 300": [15.6, 0.227, 14.5, 0.37, 13.8], "300 to 400": [13.0, 0.254, 12.0, 0.31, 15.3], "400 to 500": [10.8, 0.27, 9.2, 0.32, 11.4], "500 to 600": [8.3, 0.217, 4.9, 0.25, 8.4], "600 to 700": [3.6, 0.182, 1.5, 0.12, 7.1], "700 to 800": [3.0, 0.076, 0.4, 0.08, 4.3], "800 to 900": [4.8, 0.057, 0.4, 0.08, 8.0], "900 to 1000": [6.0, 0.134, 0.8, 0.12, 14.7], "1000 to 1100": [2.3, 0.156, 0.3, 0.09, 5.2], "1100 to 1200": [0.1, 0.036, 0.0, 0.02, 0.2]}}, "dielectric_response": {"method": "Perturbation theory in r²SCAN+rVV10 by our DFT code, on a shifted 2×2×2 mesh, with the ions' part from the harmonic modes at Γ. One soft mode can dominate that part in a cell, so these are medians over every cell.", "known_error": "These weren't themselves checked against measurements. In 356 oxide cells both constants were a median 2% above those of a method in VASP, whose static constant erred by about 25% against measured oxides. That one was 1.6 to 1.8 times too high for five of nine films with much La or Zr, and only 0.4 to 0.6 of the four highest measured constants, those of Nb₂O₅, SrTa₂O₆, LaLuO₃ and a bismuth borate.", "electronic_dielectric_constant": 3.63, "static_dielectric_constant": 17.5, "mean_born_charges_e": {"La": 4.1, "O": -2.24, "Si": 3.29, "Ta": 5.4}}, "run_times": ["r²SCAN+rVV10 relaxation, perturbation theory with a field and Allen–Feldman sums in our DFT code, 6 runs (96 to 104 atoms): 420 to 731 s each on 16 vCPUs (AMD EPYC)."]}